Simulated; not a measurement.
{"formula": "Mg2CrPt9", "space_group": "P4/mmm", "property": "orbital make-up of the electronic states", "method": {"name": "r²SCAN, with Löwdin's projections of the states", "program": "our DFT code", "known_error": "In our tests on 61 crystals, our DFT code and VASP agreed within 0.05 eV on a centre and 1 point on a share nine times in ten, but another choice of orbitals often changes a share by 10 to 60% of itself, and typically moves a centre by 0.1 eV, or by 0.3 for an early metal's d and 0.7 for a metal's p."}, "notes": ["Our DFT code projects the states on free atoms' orbitals, made orthogonal by Löwdin's method, and our own script averages over energy, so counts and shares are approximate.", "A shell's centre is the mean energy of the middle 80% of its filled states, over all its element's atoms, and its marks are the means around their 10% and 90% points. Its count includes its share of the bonds, so a formally empty shell has one too.", "Energies are from the Fermi level, and states are counted down to −12 eV, or −17 for Cr 3d. A shell may have gaps between its marks, so its centre is a mean and needn't be a level. Weight in a distant band can pull a mark far out, and the centre too.", "Densities of states are of both spins, and are converged to about 5%, except beside narrow peaks and in dips. Those at the Fermi level are averaged over about 0.1 eV, so beside a steep edge they take in its tail.", "The rest of the states lies in shells that aren't named, such as most elements' outer s, or in no orbital, as between the atoms. Most metals' empty p shells aren't projected on, so their neighbours' counts and shares take in part of that weight.", "These states are calculated without spin–orbit coupling, which would split Pt 5d.", "The remaining notes are on the crystal's structure and ground state.", "r²SCAN can give a metal moments that are too large, or that the real one lacks, and can choose the wrong order."], "caution": "The crystal's structure or ground state is in some doubt; see the notes after the results.", "values": {"filled_shells": {"Cr 3d": {"electrons_per_atom": 4.9, "centre_eV": -2.12, "lower_mark_eV": -5.4, "upper_mark_eV": -0.3}, "Pt 5d": {"electrons_per_atom": 9.0, "centre_eV": -3.46, "lower_mark_eV": -5.8, "upper_mark_eV": -1.1}}, "states_at_the_fermi_level_per_eV_per_atom": 0.92, "mean_states_per_eV_per_atom_in_ranges_from_the_fermi_level": {"−1.5 to 0 eV": 0.89, "−0.3 to 0 eV": 0.81, "0 to 0.3 eV": 0.88, "0 to 1.5 eV": 0.4}, "shares_at_the_fermi_level_percent": {"Pt 5d": 75, "Cr 3d": 12, "the rest": 13}, "states_at_the_fermi_level_per_eV_per_atom_of_its_element": {"Cr 3d": 1.35, "Pt 5d": 0.92}}, "structure": {"cell": {"a": 3.925, "c": 11.714}, "sites": [["Mg", "2g", 0, 0, 0.3341], ["Cr", "1a", 0, 0, 0], ["Pt", "1c", 0.5, 0.5, 0], ["Pt", "2e", 0, 0.5, 0.5], ["Pt", "2h", 0.5, 0.5, 0.3321], ["Pt", "4i", 0, 0.5, 0.1631]], "relaxed_in": "r²SCAN", "starting_structure": "a calculated one from the Alexandria database"}, "ground_state": {"method": "r²SCAN", "program": "our DFT code", "energy_above_hull_meV_per_atom": 0, "magnetic_order": "antiferromagnetic"}, "notes_on_the_results": {"notes": ["Within 1.5 eV of the Fermi level the density of states, per eV and atom and averaged over about 0.1 eV, is highest (1.25) at the lower end of that range. Within 1.5 eV of the Fermi level it is lowest (0.13) at +1.15 eV.", "The remaining notes are on the crystal's structure and ground state.", "A non-collinear magnetic order, of which none was calculated, is likely to be lower."]}, "run_times": {"this_property": ["Our DFT code, r²SCAN single point with density of states (24 atoms, 225 k-points, 1,377-point k-mesh for the density of states, spin-polarised): 5.9 min on 16 vCPUs (AMD EPYC)."]}}